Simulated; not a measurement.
{"material": "Pm-3m Ba₃SnO(100) on P6₃/mmc Dy(10-10)", "family": "joints between two conductors", "design": {"substrate": "Dy", "film": "Ba3SnO", "fit": 1}, "method": "One abrupt interface between two stoichiometric slabs in vacuum, at 0 K, with the film strained to the substrate. Indices are on the axes of each space group's standard setting. Each crystal was relaxed beforehand in r²SCAN+rVV10 in VASP. The learned potential PET-MAD ranked its faces and endings, and with D3 chose the arrangement, and but for magnetic metals and some other magnets set the film's thinning and inner displacements and each slab's far face, which DFT holds as they are. r²SCAN+rVV10 in our DFT code (PAW, 480 eV, dipole correction) relaxed up to 6 Å on each side of the interface, and the same atoms of each slab alone, for up to three pairs of endings. The values are those of the pair with the highest work of separation less the cost of its two cuts, which is the potential's less what the bare slabs gain in DFT.", "check_against_measurements": {"summary": "The works were compared with published values for 30 pairs. The 6 pairs of solid elements, whose values rest on estimated surface energies, were 0.27 J/m² off (root mean square), but the 24 of a metal on a carbide, nitride or boride, mostly measured as liquid drops and then raised by 28% (the median by which the solid metals' calculated surface energies exceed their liquids' measured surface tensions), were 1.3 J/m² too high on average, and their differences hardly beat predicting none (1.15 against 1.26 J/m²). The work functions of 41 faces, nearly all of elements, were 0.31 eV off, and 0.11 eV too low on average. Works between other compounds, and the distance, are unchecked. About a fifth of the library was added after this comparison: most of its magnets, ordered alloys and semimetals, every crystal of over 24 atoms, and those with Pr, Nd or a noble gas.", "properties": {"work of separation": {"bar": "missed, with an error in a change of 1.18 J/m², against a bar of 0.45 and 1.44 for predicting no change", "least_change_taken_as_resolved": "1.45 J/m²"}, "contact potential": {"bar": "missed, with an error in a change of 0.41 eV, against a bar of 0.30 and 0.82 for predicting no change", "least_change_taken_as_resolved": "0.45 eV"}}}, "known_limit": "Where our DFT code holds a lanthanide's 4f shell in the core, it uses pslibrary's PAW files with an added f projector. That projector was set by agreement with VASP, so a repeat in VASP isn't wholly independent.", "warnings": ["The 4f electrons of Dy are held in the core, as for a trivalent atom, by pslibrary's PAW files with an added f projector that was set by agreement with VASP.", "Nothing tests how far the two crystals would react in time, or whether this interface could be grown. Other faces, endings or oxygen contents can give very different values."], "caution": "Some of these results are doubtful; see the notes after them.", "substrate": {"formula": "Dy", "space_group": "P6_3/mmc", "lattice_lengths_A": [3.62, 3.62, 5.563], "face": "(10-10)", "cells_in_the_ending": 1, "outer_planes_before_relaxing": "Dy, Dy at 1.0 Å", "bare_work_function_eV": 3.47}, "film": {"formula": "Ba3SnO", "space_group": "Pm-3m", "lattice_lengths_A": [5.438, 5.438, 5.438], "face": "(100)", "cells_in_the_ending": 1, "outer_planes_before_relaxing": "BaSn, Ba₂O at 2.7 Å", "on_the_relaxed_bare_face": "each element's outermost atom lies at a depth of 0.0 Å for Ba, 0.5 Å for Sn and 2.7 Å for O", "note": "The lattice lengths are the unstrained crystal's, and the bare levels the strained film's.", "bare_work_function_eV": 2.99}, "fit": "2 cells of Ba₃SnO(100) on 3 of Dy(10-10), with [010] along [0001], in 60.4 Å² and 54 atoms; the film is strained by +2.3% and −0.1% in the plane and −0.5% along its normal", "values": {"work_of_separation_J_per_m2": 1.49, "shortest_distance_across_A": 3.04, "contact_potential_eV": -0.48}, "standard_errors": {}, "definitions": {"work_of_separation_J_per_m2": "The energy to part the interface into two relaxed slabs, with the film still strained.", "shortest_distance_across_A": "The shortest distance between an atom of the substrate and one of the film.", "contact_potential_eV": "The film's work function less the substrate's, on the bare faces that join."}, "search": ["the learned potential PET-MAD, with D3's dispersion, relaxed 32 placings of 2 pairs of endings, and has a work of separation of 1.62 J/m² for this one", "Dy ends, before relaxing and in one cell of its face, in Dy, Dy at 1.0 Å", "Ba₃SnO ends, before relaxing and in one cell of its face, in BaSn, Ba₂O at 2.7 Å", "the potential has no spin, and was given Y in place of Dy"], "other_endings": ["in the same DFT with Ba₃SnO ending in Ba₂O, BaSn at 2.7 Å, which ranks 0.11 J/m² behind: contact potential −0.85 eV and work of separation 1.38 J/m², with a bare work function of 2.62 eV for Ba₃SnO and O–Dy nearest across (its joined cell's furthest atom, of Dy, moved 0.69 Å)"], "bonding": "shortest distance across 3.04 Å (Sn–Dy, the film's atom first); contacts within 1.17 times their covalent radii and 0.7 Å of both atoms' shortest: Sn–Dy 5.0 per nm² at 3.04–3.19 Å, Ba–Dy 6.6 per nm² at 3.79–4.43 Å", "structure": {"cell_A": [[0.0, 5.563, 0.0], [-10.86, 0.0, 0.0], [0.0, 0.0, 40.32]], "symbols": "Dy Dy Dy Dy Dy Dy Dy Dy Dy Dy Dy Dy Dy Dy Dy Dy Dy Dy Dy Dy Dy Dy Dy Dy Ba Ba O Ba Sn Ba Ba O Ba Sn Ba Ba O Ba Sn Ba Ba O Ba Sn Ba Ba O Ba Sn Ba Ba O Ba Sn", "substrate_atoms": 24, "positions_from_the_learned_potential_A": [[-5.44, 4.17, 6.79], [-3.64, 1.39, 7.9], [-3.63, 4.17, 9.88], [-5.43, 1.39, 10.96], [-5.46, 4.17, 13.12], [-7.23, 1.39, 14.31], [-3.66, 4.18, 16.06], [-5.41, 1.4, 17.43], [-1.82, 4.17, 6.79], [-0.02, 1.39, 7.9], [-0.01, 4.17, 9.88], [-1.81, 1.39, 10.96], [-1.81, 4.18, 13.07], [-3.63, 1.39, 14.18], [-10.83, 4.18, 16.05], [-1.81, 1.39, 17.29], [-9.06, 4.17, 6.79], [-7.26, 1.39, 7.9], [-7.25, 4.17, 9.88], [-9.05, 1.39, 10.96], [-9.02, 4.17, 13.11], [-10.86, 1.39, 14.17], [-7.24, 4.18, 16.46], [-9.07, 1.41, 17.39], [-10.01, 1.45, 33.48], [-1.87, 4.24, 33.53], [-10.01, 4.24, 33.34], [-10.01, 4.23, 30.8], [-1.86, 1.46, 30.99], [-10.0, 1.46, 28.09], [-1.86, 4.24, 28.09], [-10.0, 4.24, 28.09], [-10.0, 4.24, 25.38], [-1.86, 1.46, 25.38], [-9.98, 1.47, 22.68], [-1.85, 4.25, 22.85], [-10.0, 4.23, 22.62], [-10.26, 4.22, 19.91], [-1.87, 1.46, 20.34], [-4.58, 1.45, 33.48], [-7.3, 4.24, 33.53], [-4.58, 4.24, 33.34], [-4.58, 4.23, 30.8], [-7.29, 1.46, 30.99], [-4.57, 1.46, 28.09], [-7.29, 4.24, 28.09], [-4.57, 4.24, 28.09], [-4.57, 4.24, 25.38], [-7.29, 1.46, 25.38], [-4.61, 1.48, 22.7], [-7.29, 4.26, 22.59], [-4.59, 4.21, 22.65], [-4.32, 4.21, 19.94], [-7.28, 1.47, 20.0]], "relaxed_positions_A": [[-5.44, 4.17, 6.79], [-3.64, 1.39, 7.9], [-3.63, 4.17, 9.88], [-5.43, 1.39, 10.96], [-5.47, 4.18, 13.1], [-7.25, 1.39, 14.26], [-3.7, 4.18, 15.96], [-5.44, 1.41, 17.24], [-1.82, 4.17, 6.79], [-0.02, 1.39, 7.9], [-0.01, 4.17, 9.88], [-1.81, 1.39, 10.96], [-1.82, 4.18, 13.07], [-3.61, 1.4, 14.12], [-10.8, 4.18, 15.96], [-1.82, 1.4, 17.23], [-9.06, 4.17, 6.79], [-7.26, 1.39, 7.9], [-7.25, 4.17, 9.88], [-9.05, 1.39, 10.96], [-9.03, 4.18, 13.1], [-10.88, 1.4, 14.12], [-7.25, 4.18, 16.48], [-9.06, 1.41, 17.23], [-10.0, 1.43, 33.36], [-1.86, 4.22, 33.41], [-10.0, 4.22, 33.22], [-10.0, 4.22, 30.68], [-1.86, 1.44, 30.87], [-10.0, 1.44, 27.97], [-1.85, 4.22, 27.97], [-10.0, 4.22, 27.97], [-10.0, 4.22, 25.26], [-1.85, 1.44, 25.26], [-9.96, 1.44, 22.53], [-1.85, 4.22, 22.71], [-9.98, 4.22, 22.55], [-10.28, 4.21, 19.72], [-1.86, 1.44, 20.28], [-4.57, 1.43, 33.36], [-7.29, 4.22, 33.41], [-4.57, 4.22, 33.22], [-4.57, 4.22, 30.68], [-7.29, 1.44, 30.87], [-4.57, 1.44, 27.97], [-7.28, 4.22, 27.97], [-4.57, 4.22, 27.97], [-4.57, 4.22, 25.26], [-7.28, 1.44, 25.26], [-4.6, 1.44, 22.54], [-7.28, 4.23, 22.37], [-4.58, 4.22, 22.55], [-4.28, 4.21, 19.73], [-7.27, 1.45, 19.86]], "largest_force_eV_per_A": 0.046}, "notes_on_the_results": {"warnings": ["Ba₃SnO has few states at its Fermi level, which its faces, strain or doping can therefore move, and it's calculated without spin–orbit coupling."]}, "run_times": ["structure search with the learned potential PET-MAD and D3 (54 atoms): 91 s on 16 vCPUs (AMD EPYC).", "r²SCAN+rVV10 relaxation of a slab in our DFT code, 3 runs (30 to 54 atoms): 108 to 683 s each on 16 vCPUs (AMD EPYC).", "r²SCAN+rVV10 single point of a slab in our DFT code, 3 runs (30 to 54 atoms): 184 to 1,522 s each on 16 vCPUs (AMD EPYC).", "r²SCAN+rVV10 relaxation of a slab in our DFT code, 2 runs (24 to 54 atoms): 50 to 138 s each on 16 vCPUs (AMD EPYC).", "r²SCAN+rVV10 single point of a slab in our DFT code, 2 runs (24 to 54 atoms): 158 to 496 s each on 16 vCPUs (AMD EPYC, Intel Xeon)."]}